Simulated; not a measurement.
{"formula": "LaFeAl11", "space_group": "C2/m", "property": "Bader charges", "method": {"name": "r²SCAN, with Bader's analysis of the density", "program": "our DFT code", "known_error": "In our tests on over 100 crystals, our DFT code's and VASP's mean charges of an element differed by 0.01 e in the median, and by about 0.3 e at most, in perchlorates, where our DFT code's match a calculation with all the electrons."}, "notes": ["Sites are numbered by element in the order of the structure's list, and are given only where an element's atoms differ by 0.05 e or more.", "A Bader charge is not an oxidation state: in a salt it's usually smaller, and in an alloy it also counts how the atoms share the space.", "Our own script averages the atoms' charges, and gives any maximum of the density on a bond between two like atoms of a non-metal or metalloid to those atoms.", "Electrons between the atoms, as in an electride, count as an atom's unless the density has a maximum there.", "The remaining notes are on the crystal's structure and ground state.", "r²SCAN puts the magnetic metals Cr, Fe and Co too low in energy beside many of their compounds, so one that has been made can seem unstable, most of all where that element is among its competing phases.", "r²SCAN can give a metal moments that are too large, or that the real one lacks, and can choose the wrong order."], "structure": {"cell": {"a": 5.175, "b": 12.661, "c": 7.156, "beta": 110.07}, "sites": [["La", "2a", 0, 0, 0], ["Fe", "2d", 0, 0.5, 0.5], ["Al", "2c", 0, 0, 0.5], ["Al", "4e", 0.25, 0.25, 0], ["Al", "8j", 0.1089, 0.3905, 0.2345], ["Al", "8j", 0.1909, 0.1737, 0.3615]], "relaxed_in": "r²SCAN", "starting_structure": "a calculated one from the Alexandria database"}, "values": {"mean_charges_e": {"La": 1.27, "Fe": -2.01, "Al": 0.07}, "charges_of_unlike_sites_e": {"Al1": 0.15, "Al2": -0.18, "Al3": 0.0, "Al4": 0.24}, "mean_basin_volumes_Å3": {"La": 22.1, "Fe": 21.4, "Al": 16.1}}, "ground_state": {"method": "r²SCAN", "program": "our DFT code", "energy_above_hull_meV_per_atom": 31, "magnetic_order": "antiferromagnetic"}, "run_times": {"this_property": ["Our DFT code, r²SCAN single point with Bader charges (26 atoms, 216 k-points, spin-polarised): 1.7 min on 16 vCPUs (AMD EPYC)."]}}